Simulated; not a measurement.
{"formula": "InIr4Te8", "space_group": "F-43m", "property": "optical response and colour of a metal", "method": {"name": "r²SCAN+rVV10", "program": "dft", "known_error": "In our tests on 21 metals, its reflectance near 633 nm missed the measured one by 4 percentage points in the median, but by 19 to 28 in copper, TiN and AuAl₂, and in an earlier test by 38 in VN."}, "notes": ["The spectrum is that of independent particles, without local fields or spin–orbit coupling. The free electrons' damping isn't calculated, but taken as 0.1 eV. The transitions between bands are smeared by 0.1 eV, and their lifetimes, which would smooth peaks and dips, are left out.", "A reflectance is a flat surface's at normal incidence, and the colour is that of its mirror reflection in daylight. They and ε are means over polarisations. The film is free-standing and has that mean ε, and the sunlight is AM1.5G. The sphere is far smaller than the wavelength, and a value for a range is a mean over photon energy. The dip is the lowest clear local minimum from 390 to 750 nm, and its place is only rough.", "The lowest plasmon is taken as the first energy at which ε₁ rises through zero with an ε₂ under 2, or under 5 if that zero is sharp. The strongest peak of energy loss can lie far higher. Over 8 eV ε₁ often grazes zero, so the plasmon can be many eV wide, and another zero could have counted. Its energy hasn't been tested against measurement."], "caution": "The crystal's structure or ground state is in some doubt; see the notes after the results.", "values": {"unscreened_plasma_energy_of_free_electrons_eV": 1.31, "lowest_plasmon_eV": 18.07, "interband_onset_eV": null, "reflectance_percent": {"450 nm": 38, "550 nm": 38, "633 nm": 40, "650 nm": 39}, "permittivity_at_633_nm": {"ε1": 10, "ε2": 12}, "dip_in_reflectance": {"wavelength_nm": 570, "reflectance_percent": 36}, "interband_ε2": {"0.5 eV": 6.6, "0.75 eV": 13, "1 eV": 9.8, "1.25 eV": 15, "1.5 eV": 15, "2 eV": 12, "3 eV": 12, "5 eV": 10}, "colour_CIELAB": {"L*": 69, "a*": -2, "b*": -1, "C*": 2}, "sunlight_absorbed_by_an_opaque_piece_percent": 59, "daylight_through_a_10_nm_film_percent": 35, "absorption_of_a_small_sphere_in_water_um2_per_um3": {"400 to 700 nm": 12, "700 to 1350 nm": 4.7}, "mean_interband_ε2_from_800_to_2500_nm": 13}, "structure": {"cell": {"a": 11.322}, "sites": [["In", "4a", 0, 0, 0], ["Ir", "16e", 0.3778, 0.3778, 0.3778], ["Te", "16e", 0.1426, 0.1426, 0.1426], ["Te", "16e", 0.611, 0.611, 0.611]], "relaxed_in": "r²SCAN+rVV10", "starting_structure": "a calculated one from the Alexandria database"}, "ground_state": {"method": "r²SCAN+rVV10", "program": "dft", "energy_above_hull_meV_per_atom": 80, "magnetic_order": "none"}, "notes_on_the_results": {"notes": ["The mean ε₁ first rises through zero at 0.29 eV, but with an ε₂ of 13 that is too damped to count as a plasmon. The lowest zero that is sharp, or has little loss, is the plasmon at 18.07 eV.", "Up to 8 eV, the mean ε₂ of the transitions between bands has local peaks of 16 at 0.8 eV, 16 at 1.4 eV, 15 at 2.5 eV and 11 at 4.9 eV. It is already over 1 at 0.3 eV, the lowest energy that is looked at, so no onset is given. A clear window, in which it stays under 1 just above the plasmon, is looked for only where the plasmon lies under 5 eV.", "Between 0.5 and 5 eV, a small sphere of it in water absorbs with its most prominent peak at 2.08 eV, where its cross-section for each volume is 9.4 μm² per μm³ and ε is 8.3 + 11i. By 5 eV that cross-section has risen further, to 42. The sphere's plasmon needs ε₁ near −3.5 and a small ε₂.", "The remaining notes are on the crystal's structure and ground state.", "The ground state's Fermi level lies less than 0.1 eV below a gap of about 0.6 eV, with 1 hole between them for every 13 atoms.", "Spin–orbit coupling takes the ground state's density of states at the Fermi level from 0.83 to 0.44 per eV per atom. So large a change may come from a sharp peak, and is then unreliable."]}, "run_times": {"this_property": ["r²SCAN+rVV10 single point with independent-particle optics (13 atoms, 6×6×6 k-mesh, 224 bands, k·p interpolation between the k-points): 2.8 min on 4 vCPUs (Intel Xeon)."]}}